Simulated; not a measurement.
{"formula": "Ba3SeS2", "space_group": "Immm", "property": "large polarons", "method": {"name": "r²SCAN+rVV10, by Fröhlich's model and Feynman's solution of it, from the band masses, the Born charges and the vibrations at Γ, with the response to a field in r²SCAN", "program": "dft", "known_error": "In our tests on six simple semiconductors and halides, the electrons' coupling lay within 20% of the value that follows from measurements in five (listed by Devreese, arXiv:cond-mat/0004497) and was half of it in CuCl (whose measured phonon we took from memory), and holes, edges of d or f bands and compounds of Pb, Bi or Po weren't tested."}, "notes": ["Spin–orbit coupling is left out. Where an edge is made of the levels of Se, other than s levels, it can change that carrier's mass severalfold, and the other values change with the mass.", "Masses are in electron masses, at the polar phonons' energy from each band edge, and α is the Fröhlich coupling. The model leaves out short-range forces, which can trap a carrier whatever its α.", "Here k is in the reciprocal vectors of the cell that is given.", "The remaining notes are on the crystal's structure and ground state.", "The gap in r²SCAN+rVV10 is typically 20 to 30% too narrow, by our tests."], "structure": {"cell": {"a": 4.568, "b": 6.471, "c": 13.714}, "sites": [["Ba", "2a", 0, 0, 0], ["Ba", "4i", 0, 0, 0.328], ["Se", "2d", 0.5, 0, 0.5], ["S", "4j", 0.5, 0, 0.166]], "relaxed_in": "r²SCAN+rVV10", "starting_structure": "a calculated one from the Alexandria database"}, "values": {"electron_frohlich_coupling": null, "electron_polaron_binding_meV": null, "electron_polaron_mass_m_e": null, "hole_frohlich_coupling": 2.96, "hole_polaron_binding_meV": 87, "hole_polaron_mass_m_e": null, "mean_longitudinal_polar_phonon_meV": 28}, "ground_state": {"method": "r²SCAN+rVV10", "program": "dft", "energy_above_hull_meV_per_atom": 6, "magnetic_order": "none"}, "notes_on_the_results": {"notes": ["ε∞ is 4.54 and ε₀ is 12.6, and 1/ε∞ − 1/ε₀, as a mean over directions, is 0.141. The longitudinal polar modes that screen most lie at about 29 meV.", "Electrons, at the zone-boundary point k = (0.5, 0, 0.5): the conductivity mass is 0.43, and α uses ⟨√m⟩² = 0.47. Summed over the polar modes, α is 2.13, and with a mean phonon of 28 meV the length √(ħ/2mω) is 17.0 Å. The polaron is bound by 61.6 meV, and its mass is 0.69. With the band's anisotropy, the coupling adds to the polaron's mass, to first order, as α = 2.37 would in a round band. By direction and band, the masses run from about 0.32 to 1.3 or more, so one mass stands for them only roughly. None of these numbers for the electrons counts as a value, since in r²SCAN+rVV10 another valley at a point near the zone-boundary point k = (0, 0, 1), or a flat stretch of the band, lies within 0.05 eV of their edge, and the model leaves that out.", "Holes, at Γ: the conductivity mass is 0.88, and α uses ⟨√m⟩² = 0.91, over 3 bands. Summed over the polar modes, α is 2.96, and with a mean phonon of 28 meV the length √(ħ/2mω) is 12.2 Å. The polaron is bound by 86.5 meV, and its mass is 1.8. With the band's anisotropy, the coupling adds to the polaron's mass, to first order, as α = 3.39 would in a round band. The bands' mixing, which is left out, would make the polaron heavier. By direction and band, the masses run from about 0.30 to 2.9 or more, so one mass stands for them only roughly. The band is no ellipsoid, and by a rough estimate its warping could change the polaron's mass by over a fifth. So the polaron's mass counts as no value. Another valley at a point near k = (0.33, 0, 1), 0.08 eV further from the gap, is left out.", "Each band within 0.12 eV of an edge is calculated out to 0.4 Å⁻¹ from it, and interpolated smoothly between the calculated directions. The conductivity mass is from the carriers' mean squared speed in those bands, by Boltzmann's weights. Their kT is set to two fifths of the phonons' energy, so that a parabolic band's current would be carried at that energy.", "For the coupling and the range of masses, a band is taken as a parabola in each direction, which understates α and the polaron's mass where it flattens further out. Where it doesn't reach the phonons' energy, the parabola is fitted where it comes nearest to that, and is rough. In the coupling, a split-off band counts by its Boltzmann factor at 300 K, or is left out if it's over 0.04 eV away and flat in some direction. A polaron's mass is the conductivity mass times the factor that Feynman's whole solution gives for the ellipsoid that best fits its band."]}, "run_times": {"this_property": ["r²SCAN+rVV10 finite-difference Γ-point phonons with their ground state (6 atoms, 72 k-points): 19 s on 16 vCPUs (AMD EPYC).", "r²SCAN DFPT permittivity and Born charges with their ground state (6 atoms, 72 k-points, further k-points of its own for the field's response): 31 s on 4 vCPUs (AMD EPYC).", "r²SCAN+rVV10 single point with band energies, 6 runs (6 atoms, 48 k-points): from 6 s (bands at 7 k-points) to 18 s (bands at 105 k-points) on 4 vCPUs (Intel Xeon), summing to 67 s.", "Together these used 12 vCPU-minutes."]}}